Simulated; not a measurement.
{"material": "amorphous As₄₄In₁₈S₃₈", "family": "infrared chalcogenide glasses", "design": {"base": "As", "second": "S", "second_percent": 38, "third": "In", "third_percent": 18, "fourth": null, "fourth_percent": 0}, "nominal_atomic_percent": {"As": 44.0, "In": 18.0, "S": 38.0}, "method": "One cell of this glass, which learned potentials quenched from the melt and DFT then relaxed. One cell's values scatter about the glass's. The melts were cooled under a load, which was chosen to bring six trial glasses near their measured densities. So fast a quench leaves more disorder than a real glass has, and the composition may really crystallise or unmix. VASP then calculated the cells in r²SCAN+rVV10 at one k-point, without spin. A cell counts as relaxed if no force is over 0.15 eV/Å. A learned potential proposes how the ions follow a strain or a field, and directions in which it slides are pinned. That can leave one cell's modulus a fifth too high. The moduli are Voigt's averages, an upper bound. Neighbours are counted within 0.4 Å of the sum of their covalent radii but not across four-membered rings, and their means are over the atoms. The mean bond length averages each kind of bond's median. The formation energy is from the elements' crystals and molecules, whose runs had their own cutoff and k-meshes, with no correction. The electrons' responses are plain r²SCAN's. The spectrum is of independent electrons on a finer mesh, with the empty bands raised by HSE06's shift. Tauc's line is fitted where α is 100,000 to 400,000 per cm. The index is at 1550 nm, from that spectrum alone. The index leaves out the defects' absorption, below the Tauc gap or under 0.25 eV in r²SCAN. A nearly gapless cell's index can be a fifth from the others'.", "check_against_measurements": {"summary": "Against measurements on chalcogenide films and glasses, this method's mean error, and its root-mean-square error in a change, were: density 3% low and 4% (32 cases, and 1 with no value); Young's modulus 14% low and 20% (32 cases); index 7% high and 11% (18 cases); dielectric constant κ 4% high and 24% (8 cases, and 2 with no value); Tauc gap 22% low and 29% (27 cases). Over amorphous materials of all sorts, they were 1% high and 2% for 50 bond lengths, and 1% high and 13% for 53 coordination numbers. Between like materials the Tauc gap did no better than predicting no change. There were too few cases to judge dielectric constant κ. No formation energy or thermal conductivity was compared.", "properties": {"density": {"bar": "met", "least_change_taken_as_resolved": "10%"}, "Young's modulus": {"bar": "missed, with an error in a change of 20%, against a bar of 13% and 44% for predicting no change", "least_change_taken_as_resolved": "22%"}, "refractive index": {"bar": "missed, with an error in a change of 11%, against a bar of 3.5% and 22% for predicting no change", "least_change_taken_as_resolved": "13%"}, "mean bond length": {"bar": "missed, with an error in a change of 2.7% among films, against a bar of 2% and 22% for predicting no change", "least_change_taken_as_resolved": "4%"}, "mean coordination number": {"bar": "missed, with an error in a change of 13% (15% among films), against a bar of 10% and 69% for predicting no change", "least_change_taken_as_resolved": "17%"}}, "failed": {"Tauc gap, between like materials": "an error in a change of 29%, against a bar of 9% and 24% for predicting no change"}}, "atoms_in_the_cell": {"As": 44, "In": 18, "S": 38}, "density_g_per_cm3": 4.348, "youngs_modulus_gpa": 30.91, "mean_coordination": 3.2, "mean_bond_length_angstrom": 2.509, "formation_energy_ev_per_atom": -0.214, "static_dielectric_constant": 14.803, "refractive_index": 3.017, "tauc_gap_ev": 1.307, "bulk_modulus_gpa": 25.217, "shear_modulus_gpa": 11.928, "electronic_dielectric_constant": 8.651, "hse06_gap_between_levels_at_gamma_ev": 1.367, "failures": [], "structure_from_the_learned_potential": {"cubic_cell_side_angstrom": 13.581, "positions_angstrom": {"As": [[2.229, 2.744, 6.29], [0.448, 9.386, 8.194], [13.2, 1.51, 1.678], [4.953, 13.316, 4.561], [11.089, 0.204, 2.19], [7.808, 6.872, 10.524], [2.324, 0.332, 6.89], [11.455, 11.709, 0.813], [5.218, 7.695, 8.422], [4.545, 7.712, 4.312], [10.132, 6.517, 11.321], [12.252, 4.837, 8.302], [5.916, 10.352, 11.579], [2.87, 11.232, 9.652], [7.773, 4.953, 8.943], [4.376, 10.738, 6.282], [5.359, 11.712, 9.569], [4.77, 10.169, 3.852], [5.652, 4.334, 4.506], [1.516, 4.139, 10.255], [2.766, 9.895, 1.344], [6.032, 0.107, 12.37], [3.26, 5.622, 11.185], [4.821, 0.142, 7.031], [2.44, 13.302, 4.457], [7.271, 8.151, 7.166], [12.174, 6.037, 6.143], [3.701, 8.349, 6.545], [1.043, 5.666, 8.384], [11.518, 6.999, 9.258], [7.212, 9.98, 4.274], [2.31, 2.169, 3.843], [4.512, 8.465, 0.264], [6.776, 5.453, 12.302], [0.294, 7.549, 9.854], [5.493, 5.297, 7.951], [4.456, 3.926, 9.774], [6.827, 10.52, 6.645], [13.019, 4.099, 4.681], [6.962, 7.529, 4.77], [4.75, 2.079, 3.827], [8.673, 0.55, 0.308], [1.146, 8.267, 6.135], [6.711, 3.539, 10.738]], "In": [[10.478, 10.583, 11.218], [11.136, 7.928, 1.283], [9.306, 11.907, 7.245], [7.598, 10.801, 0.902], [12.347, 2.61, 11.973], [8.994, 4.397, 13.255], [7.914, 1.541, 7.117], [11.466, 9.235, 7.599], [0.643, 5.125, 0.429], [3.937, 6.185, 1.422], [0.947, 8.179, 2.177], [13.328, 12.917, 11.1], [5.835, 2.368, 1.468], [1.63, 10.17, 12.559], [10.982, 0.897, 5.801], [9.503, 4.934, 3.904], [12.349, 10.486, 4.125], [10.638, 0.772, 9.282]], "S": [[2.245, 12.503, 11.463], [12.294, 13.159, 4.063], [7.674, 3.463, 4.746], [12.4, 7.936, 3.486], [13.534, 2.65, 6.356], [9.524, 5.994, 1.667], [0.315, 0.995, 13.168], [12.346, 3.532, 1.039], [3.055, 4.543, 13.184], [8.338, 2.515, 1.373], [8.006, 11.289, 12.045], [13.049, 10.377, 11.169], [4.592, 1.653, 13.102], [8.238, 13.473, 8.986], [1.808, 5.781, 2.659], [7.382, 13.109, 1.846], [6.418, 8.695, 1.487], [13.304, 7.456, 0.033], [9.941, 2.778, 11.622], [9.972, 6.217, 5.919], [5.568, 2.273, 7.171], [10.798, 13.053, 11.474], [5.114, 0.228, 10.311], [13.365, 4.844, 11.528], [10.305, 10.008, 5.561], [13.077, 1.477, 9.782], [10.128, 2.612, 7.549], [8.647, 13.528, 5.31], [9.538, 9.965, 9.022], [9.943, 8.412, 12.557], [13.302, 10.993, 1.757], [5.005, 11.708, 13.134], [11.687, 12.76, 7.558], [9.993, 10.294, 1.916], [3.056, 9.233, 10.669], [5.914, 4.869, 2.252], [11.148, 2.991, 4.083], [1.146, 10.236, 5.062]]}}, "structure_relaxed_by_dft": {"cubic_cell_side_angstrom": 13.596, "positions_angstrom": {"As": [[2.266, 2.708, 6.086], [0.574, 9.357, 8.146], [12.845, 1.608, 1.662], [5.045, 13.229, 4.6], [10.769, 0.196, 2.051], [7.951, 6.697, 10.41], [2.328, 0.379, 6.971], [11.448, 11.741, 0.769], [5.417, 7.68, 8.509], [4.635, 7.584, 4.381], [10.269, 6.5, 11.29], [12.371, 4.97, 8.307], [5.848, 10.449, 11.596], [2.783, 11.283, 9.677], [7.803, 4.695, 8.943], [4.327, 10.565, 6.356], [5.281, 11.788, 9.554], [4.77, 10.066, 3.891], [5.585, 4.062, 4.562], [1.569, 4.193, 10.283], [2.754, 9.806, 1.208], [5.963, 0.215, 12.297], [3.303, 5.664, 11.281], [4.833, 0.166, 7.028], [2.42, 13.082, 4.616], [7.412, 8.132, 7.165], [12.176, 6.114, 6.118], [3.786, 8.188, 6.639], [1.149, 5.732, 8.407], [11.548, 7.165, 9.204], [7.243, 9.964, 4.269], [2.234, 1.843, 3.718], [4.519, 8.382, 0.244], [6.881, 5.469, 12.283], [0.32, 7.596, 9.861], [5.541, 5.27, 8.027], [4.477, 3.943, 9.852], [6.8, 10.453, 6.678], [13.034, 4.14, 4.698], [7.067, 7.504, 4.756], [4.693, 1.84, 3.676], [8.998, 0.681, 0.346], [1.185, 8.051, 6.162], [6.701, 3.45, 10.85]], "In": [[10.378, 10.55, 11.222], [11.022, 8.027, 1.276], [9.126, 11.964, 7.387], [7.473, 10.982, 0.844], [12.425, 2.646, 11.928], [9.184, 4.504, 13.231], [8.047, 1.657, 6.93], [11.618, 9.837, 7.652], [0.531, 5.235, 0.441], [3.888, 6.178, 1.568], [0.865, 8.291, 2.292], [13.273, 12.932, 11.16], [6.019, 2.238, 1.416], [1.487, 9.989, 12.503], [11.257, 0.62, 5.894], [9.554, 4.911, 3.856], [12.452, 10.732, 4.184], [10.516, 0.886, 9.48]], "S": [[2.158, 12.42, 11.57], [13.014, 13.237, 4.474], [7.698, 3.357, 4.709], [12.24, 8.097, 3.473], [0.014, 2.782, 6.444], [9.357, 6.137, 1.7], [0.239, 0.997, 13.282], [12.098, 3.656, 0.864], [2.983, 4.607, 13.276], [8.516, 2.681, 1.358], [7.938, 11.383, 11.992], [12.976, 10.365, 11.072], [4.571, 1.788, 13.087], [8.114, 0.096, 8.985], [1.686, 5.823, 2.719], [7.444, 13.325, 1.805], [6.374, 8.817, 1.513], [13.241, 7.579, 0.04], [9.993, 2.779, 11.476], [9.967, 6.142, 5.96], [5.576, 2.276, 7.1], [10.747, 13.017, 11.592], [4.921, 0.261, 10.321], [13.393, 4.934, 11.508], [10.37, 10.154, 5.52], [13.088, 1.437, 9.777], [10.383, 2.487, 7.448], [8.828, 13.472, 5.3], [9.466, 9.903, 9.006], [9.83, 8.369, 12.517], [13.333, 11.139, 1.772], [4.949, 11.83, 13.145], [11.605, 12.56, 7.907], [9.883, 10.378, 1.831], [3.039, 9.228, 10.583], [5.836, 4.737, 2.345], [11.215, 3.004, 4.07], [1.302, 9.855, 4.811]]}}, "run_times": ["melt and quench on a learned NEP in LAMMPS, and an anneal on PET-MAD-S 1.6, 6 runs (100 atoms): 1,278 to 1,585 s each on 4 vCPUs (AMD EPYC).", "r²SCAN+rVV10 relaxation in VASP, 6 runs (100 atoms): 429 to 705 s each on 16 vCPUs (AMD EPYC, Intel Xeon).", "r²SCAN response to a field in VASP, 3 runs (100 atoms): 905 to 2,712 s each on 16 vCPUs (AMD EPYC, Intel Xeon).", "r²SCAN+rVV10 force constants in VASP, 3 runs (100 atoms): 357 to 730 s each on 16 vCPUs (AMD EPYC, Intel Xeon).", "r²SCAN+rVV10 elastic constants in VASP, 6 runs (100 atoms): 581 to 880 s each on 16 vCPUs (AMD EPYC, Intel Xeon).", "HSE06 levels in VASP, 4 runs (100 atoms): 97 to 177 s each on 16 vCPUs (AMD EPYC, Intel Xeon).", "r²SCAN optical spectrum in VASP, 4 runs (100 atoms): 316 to 783 s each on 16 vCPUs (AMD EPYC, Intel Xeon).", "r²SCAN response to a field in VASP, with no result: 5,834 s on 16 vCPUs (AMD EPYC)."]}